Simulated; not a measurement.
{"formula": "Ge", "space_group": "P4_32_12", "property": "phonon spectrum", "method": {"name": "harmonic phonons by finite displacements in r²SCAN", "program": "The DFT code for the forces and phonopy 4.13 for the interpolation, with our own scripts for the force constants and sums", "known_error": "In our tests of r²SCAN on insulators without moments, the highest optical frequency at Γ, without any longitudinal shift, was typically 1.3% from the measured one (91 crystals) and the entropy at 298 K 1.2% (62), with nine in ten within about 6 and 4%, but one soft polar mode was 30% too low."}, "notes": ["The force constants are from frozen waves at 6 distinct wavevectors, on a superlattice that is at least 11 Å across.", "The sums over the modes are given whether or not the crystal survives to each temperature, and leave out anharmonicity and thermal expansion.", "An element's Born charges are left out, though with three or more atoms in the cell they can raise longitudinal modes near Γ.", "An instability between the calculated wavevectors could be missed, as could a weak one to a uniform strain.", "The Debye temperature is that of a Debye spectrum with the same mean frequency, and can lie far from the usual one, which rests on the sound waves.", "The dispersion's lines are in the reciprocal axes of the conventional cell, and run from Γ up to the wave that doubles the primitive cell. A point with * is interpolated, which is least sure for the lowest branches, and can make a real mode imaginary.", "The remaining notes are on the crystal's structure and ground state.", "The measured crystal that matches it was made under high pressure, and may be only metastable at normal pressure.", "A real form can lie above another if it is made at high pressure or temperature. DFT can also misrank two forms, as r²SCAN puts rutile above anatase, and hcp Co above bcc."], "caution": "The crystal's structure or ground state is in some doubt; see the notes after the results.", "values": {"has_imaginary_modes": false, "highest_frequency_cm-1": 285, "optical_frequencies_at_gamma_cm-1": [60, 83, 83, 90, 90, 90, 91, 96, 96, 106, 137, 156, 156, 184, 184, 190, 193, 212, 217, 223, 223, 223, 227, 244, 244, 268, 268, 271, 272, 274, 274, 274, 285], "frequencies_at_zone_boundary_cm-1": {"Z": [56, 56, 58, 58, 79, 79, 80, 80, 91, 91, 97, 97, 118, 118, 148, 148, 181, 181, 201, 201, 212, 212, 224, 224, 233, 233, 238, 238, 269, 269, 275, 275, 277, 277, 277, 277], "X": [62, 62, 71, 71, 81, 81, 89, 89, 96, 96, 101, 101, 133, 133, 139, 139, 179, 179, 194, 194, 205, 205, 225, 225, 237, 237, 253, 253, 262, 262, 269, 269, 274, 274, 282, 282], "R": [64, 64, 68, 68, 85, 85, 88, 88, 96, 96, 96, 96, 140, 140, 144, 144, 180, 180, 182, 182, 213, 213, 219, 219, 245, 245, 246, 246, 265, 265, 271, 271, 274, 274, 280, 280], "A": [76, 76, 76, 76, 91, 91, 91, 91, 102, 102, 102, 102, 147, 147, 147, 147, 169, 169, 169, 169, 217, 217, 217, 217, 252, 252, 252, 252, 265, 265, 265, 265, 276, 276, 276, 276], "M": [79, 79, 86, 86, 89, 89, 93, 93, 94, 94, 101, 101, 140, 140, 158, 158, 164, 164, 164, 164, 214, 214, 228, 228, 239, 239, 255, 255, 269, 269, 271, 271, 272, 272, 278, 278]}, "dispersion_cm-1": {"(ζ, 0, 0)": {"ζ = 0": [0, 0, 0, 60, 83, 83, 90, 90, 90, 91, 95, 96, 106, 137, 156, 156, 184, 184, 190, 193, 212, 217, 223, 223, 223, 227, 244, 244, 268, 268, 271, 272, 274, 274, 274, 285], "ζ = 1/4*": [35, 41, 68, 73, 82, 83, 85, 89, 90, 94, 99, 100, 101, 135, 148, 160, 171, 185, 195, 196, 203, 212, 223, 224, 231, 233, 248, 249, 264, 265, 270, 272, 273, 275, 279, 284], "ζ = 1/2": [62, 62, 71, 71, 81, 81, 89, 89, 96, 96, 101, 101, 133, 133, 139, 139, 179, 179, 194, 194, 205, 205, 225, 225, 237, 237, 253, 253, 262, 262, 269, 269, 274, 274, 282, 282]}, "(ζ, ζ, 0)": {"ζ = 0": [0, 0, 0, 60, 83, 83, 90, 90, 90, 91, 95, 96, 106, 137, 156, 156, 184, 184, 190, 193, 212, 217, 223, 223, 223, 227, 244, 244, 268, 268, 271, 272, 274, 274, 274, 285], "ζ = 1/4*": [54, 60, 79, 80, 81, 82, 90, 92, 95, 97, 98, 102, 103, 133, 151, 152, 167, 178, 192, 192, 204, 218, 223, 226, 231, 234, 254, 255, 262, 263, 270, 272, 274, 274, 279, 283], "ζ = 1/2": [79, 79, 86, 86, 89, 89, 93, 93, 94, 94, 101, 101, 140, 140, 158, 158, 164, 164, 164, 164, 214, 214, 228, 228, 239, 239, 255, 255, 269, 269, 271, 271, 272, 272, 278, 278]}, "(0, 0, ζ)": {"ζ = 0": [0, 0, 0, 60, 83, 83, 90, 90, 90, 91, 95, 96, 106, 137, 156, 156, 184, 184, 190, 193, 212, 217, 223, 223, 223, 227, 244, 244, 268, 268, 271, 272, 274, 274, 274, 285], "ζ = 1/4*": [32, 35, 45, 60, 78, 80, 87, 89, 89, 93, 95, 101, 103, 138, 140, 164, 170, 189, 193, 201, 213, 214, 218, 226, 228, 231, 240, 244, 268, 270, 270, 274, 274, 275, 276, 283], "ζ = 1/2": [56, 56, 58, 58, 79, 79, 80, 80, 91, 91, 97, 97, 118, 118, 148, 148, 181, 181, 201, 201, 212, 212, 224, 224, 233, 233, 238, 238, 269, 269, 275, 275, 277, 277, 277, 277]}}, "density_of_states": {"bin_width_cm-1": 20, "percent_of_modes": [0, 0, 2, 9, 20, 4, 4, 5, 6, 6, 6, 9, 7, 20, 2]}, "mean_frequency_cm-1": 175, "debye_temperature_of_the_mean_frequency_K": 336, "widest_gap_cm-1": 0, "zero_point_energy_meV_per_atom": 32.6, "vibrational_free_energy_meV_per_atom": {"50 K": 32, "100 K": 28, "200 K": 10, "298 K": -19, "600 K": -152, "1000 K": -386}, "vibrational_entropy_J_per_K_mol_atoms": {"50 K": 3.5, "100 K": 11.0, "200 K": 24.0, "298 K": 33.0, "600 K": 49.8, "1000 K": 62.4}, "isochoric_heat_capacity_J_per_K_mol_atoms": {"50 K": 7.0, "100 K": 15.1, "200 K": 21.5, "298 K": 23.3, "600 K": 24.5, "1000 K": 24.8}, "isochoric_specific_heat_at_298_K_J_per_g_K": 0.321, "mean_on_site_force_constant_N_per_m": {"Ge": 156}, "rms_displacement_along_one_axis_at_298_K_Å": {"Ge": 0.087}, "rms_displacement_along_one_axis_at_0_K_Å": {"Ge": 0.042}, "rms_displacement_by_axis_at_298_K_Å": {"Ge": {"c": 0.089, "perpendicular to c": 0.086}}}, "measured": ["Measured on Ge (Fd-3m): Debye temperature 360 K (approximate value).", "Measured on Ge (diamond, Fd-3m): Debye temperature 374 K (300 K).", "Measured on Ge (diamond cubic, Fd-3m): heat capacity 22.2 J/(mol K), or 22.2 J/(K·mol of atoms) (293 K).", "Measured on Ge (Fd-3m): heat capacity 23.4 J/(mol K) (293 K, listed as c_v).", "Measured on Ge (cubic, Fd-3m): heat capacity 23.4 J/(mol K) (single crystal).", "Measured on Ge (diamond, Fd-3m): highest zone-centre phonon 300.6 cm⁻¹ (Raman).", "Measured on Ge (diamond cubic, Fd-3m): highest zone-centre phonon 300.5 cm⁻¹ (300 K, micro-Raman spectroscopy).", "Measured on Ge (Fd-3m): highest zone-centre phonon 301 cm⁻¹ (Raman spectroscopy).", "Measured on Ge (cubic, Fd-3m): standard entropy 31.09 J/(mol K), or 31.09 J/(K·mol of atoms) (298.15 K).", "Measured on Ge (cubic, Fd-3m): standard entropy 31.09 J/(mol K) (298.15 K).", "Measured on Ge (cubic, Fd-3m): standard entropy 31 J/(mol K)."], "structure": {"cell": {"a": 5.948, "c": 7.09}, "sites": [["Ge", "4a", 0.0846, 0.0846, 0], ["Ge", "8b", 0.1272, 0.6692, 0.9944]], "relaxed_in": "r²SCAN", "starting_structure": "a measured one from the Crystallography Open Database"}, "ground_state": {"method": "r²SCAN", "program": "dft", "energy_above_hull_meV_per_atom": 177, "magnetic_order": "none"}, "notes_on_the_results": {"notes": ["The zone's boundary is listed only where a wave doubles the cell. The softest mode there moves the atoms mostly perpendicular to c.", "The spectrum has no gap wider than 6 cm⁻¹.", "The remaining notes are on the crystal's structure and ground state.", "Another structure of this formula, a measured one (COD 9011999) in space group Fd-3m, lies 176 meV per atom below the crystal.", "At its size, the gap in r²SCAN is typically 20 to 40% too narrow, by our tests, and can be under half the real one."]}, "run_times": {"this_property": ["r²SCAN single point (12 atoms, 256 k-points): 47 s on 4 vCPUs (AMD EPYC).", "r²SCAN single point, 43 runs: from 19 s (12 atoms, 256 k-points) to 65 s (24 atoms, 128 k-points) on 16 vCPUs (AMD EPYC), summing to 35 min.", "phonopy, phonon spectrum and thermal properties from given force constants (12 atoms): 2 s on 4 vCPUs (AMD EPYC).", "phonopy, phonon density of states from given force constants (12 atoms): 2 s on 4 vCPUs (AMD EPYC).", "phonopy, phonon dispersion from given force constants (12 atoms): 1 s on 4 vCPUs (AMD EPYC).", "Together these used 9.5 vCPU-hours."]}}